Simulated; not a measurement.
{"formula": "NbMoRhIr", "space_group": "Pmmm", "property": "plasma frequency and Fermi velocity", "method": {"name": "r²SCAN", "program": "The DFT code and BoltzTraP2 26.3.1", "known_error": "In our tests on 28 metals, its plasma frequencies missed the measured ones by 13% in the median and were mostly too high, most of all in the magnets Fe and FeSn, at 1.7 and 2.6 times the measured."}, "notes": ["BoltzTraP2 interpolated the bands from 539 irreducible k-points. The sums over the Fermi surface are at 300 K, without spin–orbit coupling. The plasma frequency is Drude's, unscreened. All electrons are taken to have one mean free path λ, which isn't calculated. Correlations that make electrons heavier are left out."], "structure": {"cell": {"a": 3.892, "b": 3.932, "c": 3.959}, "sites": [["Nb", "1a", 0, 0, 0], ["Mo", "1g", 0, 0.5, 0.5], ["Rh", "1f", 0.5, 0.5, 0], ["Ir", "1d", 0.5, 0, 0.5]], "relaxed_in": "r²SCAN", "starting_structure": "a calculated one from the Alexandria database"}, "values": {"plasma_frequency_eV": 7.59, "rms_fermi_velocity_1e5_m_per_s": 6.75, "resistivity_times_mean_free_path_1e-16_ohm_m2": 6.18, "lowest_plasma_frequency_eV": 7.56, "highest_plasma_frequency_eV": 7.61, "resistivity_times_mean_free_path_along_best_axis_1e-16_ohm_m2": 5.91, "resistivity_times_mean_free_path_along_worst_axis_1e-16_ohm_m2": 6.59}, "ground_state": {"method": "r²SCAN", "program": "dft", "energy_above_hull_meV_per_atom": 52, "magnetic_order": "none"}, "notes_on_the_results": {"notes": ["The plasma frequency is 7.61 eV along c, 7.60 along a and 7.56 along b, with a root mean square of 7.59. On their own k-mesh, these sums have 0.73 states per eV and atom at the Fermi level.", "The resistivity times λ is 5.91 × 10⁻¹⁶ Ω m² along c, 6.09 along b and 6.59 along a, with a harmonic mean of 6.18."]}, "run_times": {"this_property": ["r²SCAN single point with band energies, 3 runs (4 atoms, 686 k-points): from 12 s (bands at 219 k-points) to 16 s (bands at 320 k-points) on 4 vCPUs (AMD EPYC), summing to 44 s.", "BoltzTraP2, band interpolation and Boltzmann transport, 2 runs (4 atoms): 15 s (7 bands, 219 irreducible k-points) and 15 s (6 bands, 539 irreducible k-points) on 4 vCPUs (Intel Xeon).", "Together these used 4.9 vCPU-minutes."]}}